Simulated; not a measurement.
{"formula": "La2V2N5", "space_group": "P1", "property": "magnetic ground state among collinear orders", "method": {"name": "r²SCAN", "program": "dft", "known_error": "On insulators without a U in our tests, it told rightly whether a magnet has a net moment or is an antiferromagnet in 124 of 135, missed measured ordered moments by 0.4 μB on average, and gave an order to 9 of 22 that really have none. Its competing phases and elements may have used any of our builds. Put on one zero, their energies agreed within 0.13 meV per atom in nine of ten, but about one magnetic run in fifty ended in another state."}, "notes": ["The moments are spins alone, and a site's is that within a sphere whose radius is about 0.4 of its atom's shortest bond.", "A label such as V3 counts that element's sites, in the structure's order."], "caution": "Some of these results are doubtful; see the notes after them.", "values": {"magnetic_order": "antiferromagnetic", "kind_of_order_is_decided_in_this_method": false, "net_moment_μB_per_formula_unit": 0.0, "site_moments_μB": {"V3": [0.56, -0.56], "V1": [0.54, -0.54], "V4": [0.06, -0.06], "V2": [0.08, -0.08], "N8": [0.06, -0.06], "N3": [0.06, -0.06]}, "list_of_orders": [{"order": "spins opposed in none of the V–V pairs at 3.98 Å, none at 5.52 Å and all at 7.70 Å (0.8 μB on V)", "energy_meV_per_magnetic_atom": 0.0}, {"order": "parallel spins (0.8 μB on V)", "energy_meV_per_magnetic_atom": 0}, {"order": "spins opposed in 1/4 of the V–V pairs at 3.98 Å, half at 5.52 Å and all at 7.70 Å (0.7 μB on V)", "energy_meV_per_magnetic_atom": 14.3}, {"order": "the ground state's order (spins opposed in half of the V–V pairs at 3.98 Å, none at 5.52 Å and half at 7.70 Å)", "energy_meV_per_magnetic_atom": 34}, {"order": "spins opposed in all of the V–V pairs at 3.98 Å, none at 5.52 Å and none at 7.70 Å", "energy_meV_per_magnetic_atom": 120}]}, "structure": {"cell": {"a": 5.506, "b": 5.745, "c": 8.791, "alpha": 108.98, "beta": 108.02, "gamma": 90.02}, "sites": [["La", "1a", 0, 0, 0], ["La", "1a", 0.2299, 0.2492, 0.4429], ["La", "1a", 0.4988, 0.5353, 0], ["La", "1a", 0.7309, 0.7268, 0.4437], ["V", "1a", 0.1432, 0.6409, 0.2475], ["V", "1a", 0.3271, 0.9493, 0.713], ["V", "1a", 0.6419, 0.1395, 0.2443], ["V", "1a", 0.8258, 0.2979, 0.7108], ["N", "1a", 0.0092, 0.0342, 0.7201], ["N", "1a", 0.2495, 0.7204, 0.4956], ["N", "1a", 0.3283, 0.3775, 0.2047], ["N", "1a", 0.3564, 0.8886, 0.2324], ["N", "1a", 0.4766, 0.8878, 0.8967], ["N", "1a", 0.5085, 0.2217, 0.7204], ["N", "1a", 0.7471, 0.3067, 0.4933], ["N", "1a", 0.8292, 0.3627, 0.2051], ["N", "1a", 0.8575, 0.8769, 0.2327], ["N", "1a", 0.9768, 0.5462, 0.8903]], "relaxed_in": "r²SCAN", "starting_structure": "a calculated one from the Alexandria database"}, "ground_state": {"method": "r²SCAN", "program": "dft", "energy_above_hull_meV_per_atom": 11}, "notes_on_the_results": {"notes": ["By their coarse meshes of k-points, the list's energies can be several meV off.", "The crystal's structure is within 0.1 Å of space group Cc.", "The crystal's relaxation began in space group Ima2 with 18 atoms in the primitive cell, and didn't keep that symmetry.", "The magnetic order is undecided, since the states that were compared may fill their orbitals differently. The values are for the one that ends lowest. Spins are opposed in half of the V1–V3 pairs at 3.98 Å and in none of the V1–V1 pairs at 5.51 Å. The spins form (0 1 −1) layers 2.7 Å apart, two up and two down. The pairs that N bridges at over 140° are V–N–V at 3.98 Å (160 to 170°), half opposed.", "This is the lowest state, but for one that is told of below, found from 14 collinear starts. The list's distances and energies, per magnetic atom, are from rougher runs with fewer k-points, on the structure to which parallel spins first relaxed. With the full k-points, this state lies 13.9 meV per magnetic atom below parallel spins. The order that is lowest in the list ends 31 meV per magnetic atom above this one. It seems to lack the change of structure that this one has. So that difference may be no coupling of the spins, and the pattern of the opposed spins is in doubt. The list leaves out further states, from +35 up. The atoms that count as magnetic here are half of the V.", "This order ends lower than in the list, after a relaxation that strains the crystal by up to 2.0% and shifts atoms by up to 0.30 Å.", "Parallel spins gain 17.3 meV per magnetic atom by a distortion that changes the crystal's symmetry, to which an opposed order led, and the comparison allows for that.", "An earlier run with moments ended about 10 meV per atom below the ground state that is given, in a state of the electrons that the final runs didn't find again. So the crystal's energy is probably too high by about that, and the differences between its magnetic orders are in doubt.", "Without a U, the gap in r²SCAN of a compound with moments on an open d shell can be several times too narrow."]}}